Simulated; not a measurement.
{"formula": "C17H17N3O2", "space_group": "P-1", "property": "relaxed structure and formation energy", "method": {"name": "r²SCAN+rVV10", "program": "dft", "known_error": "On molecular and organic crystals with hydrogen in our tests, none with a Hubbard U, it put 14 formation energies 0.1 eV per atom below their measured enthalpies, and made volumes 5% too small, on average. Its competing phases and elements may have used any of our builds. Put on one zero, their energies agreed within 0.13 meV per atom in nine of ten, but about one magnetic run in fifty ended in another state."}, "notes": ["The hull is built from a list of measured and predicted phases of these elements, in the same method. Most of those were relaxed by a learned potential and then loosely by DFT, which in a few left the potential's cell as it was.", "The formation energy leaves out zero-point energy, which matters with so much hydrogen.", "The cohesive energy is relative to free atoms, and not to free molecules.", "An organic compound can lie far above the hull and still keep, since its bonds change only over high barriers.", "The groups are judged by their atoms' distances, and leave out bonds to metals.", "A label such as C1 counts that element's sites, in the structure's order.", "The formation energy is relative to graphite, H₂ molecules, O₂ molecules and N₂ molecules.", "Our list of phases has no other structure of this formula, so none was compared."], "caution": "Some of these results are doubtful; see the notes after them.", "structure": {"cell": {"a": 6.517, "b": 10.115, "c": 11.654, "alpha": 111.31, "beta": 95.67, "gamma": 99.25}, "sites": [["C", "2i", 0.0273, 0.248, 0.3647], ["C", "2i", 0.0205, 0.3456, 0.7235], ["C", "2i", 0.1142, 0.9293, 0.8542], ["C", "2i", 0.1627, 0.6059, 0.3063], ["C", "2i", 0.1998, 0.4793, 0.2252], ["C", "2i", 0.2419, 0.181, 0.6897], ["C", "2i", 0.2714, 0.0449, 0.6107], ["C", "2i", 0.2875, 0.7321, 0.7542], ["C", "2i", 0.3016, 0.605, 0.6528], ["C", "2i", 0.3751, 0.4131, 0.2356], ["C", "2i", 0.3867, 0.2848, 0.1366], ["C", "2i", 0.3994, 0.9269, 0.2602], ["C", "2i", 0.3968, 0.2636, 0.7958], ["C", "2i", 0.4286, 0.7919, 0.183], ["C", "2i", 0.4511, 0.7864, 0.8594], ["C", "2i", 0.4465, 0.9918, 0.6362], ["C", "2i", 0.4635, 0.5343, 0.6591], ["H", "2i", 0.0403, 0.0454, 0.1583], ["H", "2i", 0.0481, 0.7603, 0.5578], ["H", "2i", 0.1129, 0.3598, 0.3913], ["H", "2i", 0.0833, 0.4208, 0.1405], ["H", "2i", 0.1243, 0.4192, 0.8107], ["H", "2i", 0.1421, 0.1789, 0.3496], ["H", "2i", 0.1351, 0.913, 0.942], ["H", "2i", 0.1542, 0.9803, 0.5278], ["H", "2i", 0.181, 0.5609, 0.5702], ["H", "2i", 0.2344, 0.0225, 0.8611], ["H", "2i", 0.2727, 0.6748, 0.3916], ["H", "2i", 0.2579, 0.9627, 0.2401], ["H", "2i", 0.2636, 0.242, 0.0547], ["H", "2i", 0.3876, 0.3698, 0.8606], ["H", "2i", 0.4488, 0.8841, 0.9384], ["H", "2i", 0.4644, 0.8864, 0.5733], ["H", "2i", 0.4661, 0.4363, 0.58], ["O", "2i", 0.1121, 0.7546, 0.0558], ["O", "2i", 0.282, 0.5801, 0.0123], ["N", "2i", 0.0599, 0.2225, 0.6541], ["N", "2i", 0.1231, 0.7984, 0.7502], ["N", "2i", 0.2636, 0.7025, 0.0763]], "relaxed_in": "r²SCAN+rVV10", "before_relaxation": {"source": "a measured one from the Crystallography Open Database", "space_group": "P-1", "cell": {"a": 6.791, "b": 10.204, "c": 12.185, "alpha": 113.2, "beta": 98.97, "gamma": 95.53}, "sites": [["C", "2i", 0.0241, 0.249, 0.361], ["C", "2i", 0.025, 0.3394, 0.7208], ["C", "2i", 0.1207, 0.9296, 0.8509], ["C", "2i", 0.1554, 0.6085, 0.3056], ["C", "2i", 0.198, 0.4848, 0.2279], ["C", "2i", 0.2525, 0.1789, 0.6873], ["C", "2i", 0.2827, 0.0435, 0.6112], ["C", "2i", 0.2941, 0.7294, 0.7536], ["C", "2i", 0.3096, 0.6025, 0.6551], ["C", "2i", 0.3706, 0.417, 0.2373], ["C", "2i", 0.3874, 0.2902, 0.1405], ["C", "2i", 0.3996, 0.9294, 0.2608], ["C", "2i", 0.4034, 0.2614, 0.7911], ["C", "2i", 0.4278, 0.7953, 0.1863], ["C", "2i", 0.4528, 0.7808, 0.8561], ["C", "2i", 0.453, 0.9899, 0.6367], ["C", "2i", 0.4699, 0.5325, 0.6611], ["H", "2i", 0.0054, 0.0395, 0.1659], ["H", "2i", 0.0362, 0.751, 0.5728], ["H", "2i", 0.0912, 0.3451, 0.3808], ["H", "2i", 0.0998, 0.435, 0.1565], ["H", "2i", 0.1164, 0.3962, 0.7938], ["H", "2i", 0.1207, 0.1845, 0.3478], ["H", "2i", 0.129, 0.9116, 0.923], ["H", "2i", 0.1848, 0.9874, 0.541], ["H", "2i", 0.2088, 0.5654, 0.5843], ["H", "2i", 0.2309, 0.0039, 0.8636], ["H", "2i", 0.2467, 0.6623, 0.3793], ["H", "2i", 0.2837, 0.9651, 0.2426], ["H", "2i", 0.285, 0.2522, 0.0704], ["H", "2i", 0.3897, 0.3534, 0.8441], ["H", "2i", 0.4495, 0.865, 0.9234], ["H", "2i", 0.4688, 0.8983, 0.5842], ["H", "2i", 0.4726, 0.4475, 0.5945], ["O", "2i", 0.1179, 0.7578, 0.0578], ["O", "2i", 0.2909, 0.5847, 0.0135], ["N", "2i", 0.0699, 0.2218, 0.6523], ["N", "2i", 0.132, 0.7988, 0.749], ["N", "2i", 0.2686, 0.7066, 0.078]]}}, "values": {"formation_energy_eV_per_atom": -0.032, "energy_above_hull_meV_per_atom": 280, "cohesive_energy_eV_per_atom": 4.93, "band_gap_eV": 1.17, "gap_is_direct": false, "least_direct_gap_eV": 1.27, "density_g_per_cm3": 1.41, "volume_Å3_per_atom": 8.92, "magnetic_order": "none", "covalent_groups_of_non_metals_per_formula_unit": {"C17H17N3O2": 1}, "dimensions_of_bonding": 0, "is_polar": false, "nearest_neighbours_Å": {"C–H": 1.08, "O–N": 1.22, "C–N": 1.3, "C–C": 1.36}, "neighbours": {"C1 and C3": "3 H at 1.09 to 1.10 Å and 1 N at 1.45 Å", "C2": "1 H at 1.09 Å, 1 N at 1.30 Å and 1 C at 1.42 Å (N–C–C 123°)", "C4, C5, C7, C9, C11, C12, C13, C15, C16 and C17": "1 H at 1.08 to 1.09 Å and 2 C at 1.36 to 1.43 Å (C–C–C 117 to 128°)", "C6, C8 and C14": "1 N at 1.36 to 1.46 Å and 2 C at 1.39 to 1.42 Å", "C10": "3 C (2 at 1.41 and 1 at 1.43 Å)", "H1, H2, H3, H4, H5, H6, H7, H8, H9, H10, H11, H12, H13, H14, H15, H16 and H17": "1 C at 1.08 to 1.10 Å", "O1 and O2": "1 N at 1.22 to 1.23 Å", "N1": "2 C at 1.30 and 1.39 Å (120° apart)", "N2": "3 C (1 at 1.36 and 2 at 1.45 Å)", "N3": "2 O at 1.22 and 1.23 Å (124° apart) and 1 C at 1.46 Å"}, "lowest_mixture_of_other_formulas": [{"formula": "C", "share_of_atoms": 0.41}, {"formula": "NH3·H2O", "space_group": "Pbca", "share_of_atoms": 0.359, "formation_energy_eV_per_atom": -0.675}, {"formula": "CH4", "space_group": "I-43m", "share_of_atoms": 0.128, "formation_energy_eV_per_atom": -0.258, "structure_is_from": "the Materials Project"}, {"formula": "NH3", "space_group": "P2_13", "share_of_atoms": 0.103, "formation_energy_eV_per_atom": -0.365, "structure_is_from": "the Materials Project"}], "energy_above_that_mixture_meV_per_atom": 280}, "measured": ["Measured at 295 K: a = 6.791 Å, b = 10.204 Å, c = 12.185 Å, α = 113.20°, β = 98.97° and γ = 95.53° (Acta Crystallographica C, 2000; COD 2011191). The relaxed volume is 7.8% smaller. In the measured cell, the relaxed fractional coordinates put every atom but H within 0.09 Å of its measured place, and every H within 0.28 Å. A measured place of H is often rough, above all where it was found with X-rays, which hardly see H and put it too near the atom that it is bonded to."], "notes_on_the_results": {"notes": ["DFT reaches this structure both by itself and after a learned potential has taken the relaxation's first steps. No distortion of lower symmetry was looked for, except any that an order of spins or orbitals brings, so the crystal may be unstable against one.", "Its volume ends 8% smaller than in the measured structure from which it began. The calculation leaves out thermal and zero-point expansion.", "The strongest bonds, judged by their lengths, form separate C₁₇H₁₇O₂N₃ groups, and the shortest contact between those is H–H at 2.08 Å. Between atoms other than H it is C–O at 3.07 Å.", "No moments survive from a start with parallel spins.", "The band gap is indirect, from the zone-boundary point k = (0, 0.5, −0.5) to the zone-boundary point k = (0.5, 0, 0). The least direct gap lies at the zone-boundary point k = (0.5, 0, 0). Here k is in the reciprocal axes of the conventional cell.", "In our tests on crystals of molecules, so narrow a gap in r²SCAN+rVV10 was typically 25 to 40% narrower than HSE06's, which may itself be too narrow."]}, "run_times": {"relaxation_and_ground_state": ["The learned potential PET-MAD, first guess at the structure, which DFT may not use (78 atoms): 61 s on 4 vCPUs (AMD EPYC).", "r²SCAN+rVV10 single point, 2 runs (78 atoms, spin-polarised): 21 s (18 k-points) and 25 s (12 k-points) on 16 vCPUs (Intel Xeon).", "r²SCAN+rVV10 relaxation, 5 runs (78 atoms): from 11 s (12 k-points, 2 steps) to 65 s (12 k-points, 14 steps) on 16 vCPUs, summing to 3.0 min.", "r²SCAN+rVV10 single point with band energies, 3 runs (78 atoms, 16 k-points): from 24 s (bands at 15 k-points) to 62 s (bands at 60 k-points) on 16 vCPUs (Intel Xeon), summing to 2.2 min.", "Together these used 1.7 vCPU-hours."]}}